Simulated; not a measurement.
{"formula": "Rb2NbI5Br", "space_group": "I4mm", "property": "refractive index and optical absorption", "method": {"name": "r²SCAN+rVV10 by independent particles, moved to HSE06's gap, without excitons, local fields, phonons or spin–orbit coupling", "program": "dft", "known_error": "We have no test on magnets, and in our tests on 54 other crystals with direct gaps over 1.2 eV, it missed the refractive index measured below the gap by 3% on average."}, "notes": ["Spin–orbit coupling, which is left out, may change the gap and this spectrum.", "The onsets share the error of HSE06's gap. In our one test on a magnet of a 4d or 5d metal HSE06's gap was about 2 eV wider than the measured one, and in 44 magnetic insulators of 3d metals it missed by 0.7 eV on average.", "The remaining notes are on the crystal's structure and ground state.", "Without a U, the gap in r²SCAN+rVV10 of a compound with moments on an open d shell can be several times too narrow.", "r²SCAN+rVV10 can choose the wrong magnetic order, or give one to a crystal that really has none."], "caution": "Some of these results are doubtful; see the notes after them.", "values": {"refractive_index_at_long_wavelengths": 2.19, "electronic_permittivity": 4.81, "refractive_index_at_589_nm": 2.6, "refractive_index_at_589_nm_by_polarisation": {"across c": 2.42, "along c": 2.95}, "birefringence_at_long_wavelengths": 0.167, "birefringence_at_589_nm": 0.541, "abbe_number": null, "onset_of_direct_absorption_at_1_per_μm_eV": 1.99, "onset_above_band_gap_eV": 0.56, "onset_of_direct_absorption_at_10_per_μm_eV": 2.48, "direct_absorption_at_589_nm_per_μm": 2.2, "efficiency_of_an_ideal_solar_cell_0.5_μm_thick_by_direct_absorption_percent": 17.2}, "structure": {"cell": {"a": 8.384, "c": 10.107}, "sites": [["Rb", "4b", 0, 0.5, 0], ["Nb", "2a", 0, 0, 0.246], ["I", "2a", 0, 0, 0.5166], ["I", "8c", 0.2396, 0.2396, 0.2501], ["Br", "2a", 0, 0, -0.0025]], "relaxed_in": "r²SCAN+rVV10", "starting_structure": "a calculated one from the Alexandria database"}, "ground_state": {"method": "r²SCAN+rVV10", "program": "dft", "energy_above_hull_meV_per_atom": 4, "magnetic_order": "antiferromagnetic"}, "notes_on_the_results": {"notes": ["Every transition is moved up by 0.95 eV, which makes the least direct gap 1.42 eV, as in HSE06. That is also its band gap.", "The transition across r²SCAN+rVV10's least direct gap is forbidden or nearly so: its Kane energy 2|p|²/m is under 0.01 eV. The first transition at that point whose mean Kane energy is 1 eV or more lies 1.71 eV higher.", "Direct absorption that is under 1 per μm, but can still matter in a thick piece, begins at the least direct gap of 1.42 eV.", "Some polarisation reaches 1 per μm at 1.70 eV, but from 1.77 to 1.96 eV none does, and only at 2.29 eV do they all. By axis, it is first reached at 1.74 eV across c and 1.97 eV along c. In between, the strongest absorption falls back to 0.01 per μm, at 1.88 eV.", "Up to 8 eV, the mean ε₂, smoothed by 0.1 eV, has peaks of 4.3 at 3.0 eV and 3.8 at 5.3 eV.", "Light of 589 nm lies above the direct gap, so the index there is the real part of a complex one, which we haven't tested and which can change fast with the wavelength. The mean index rises by 0.4930 from 656 to 486 nm, for an Abbe number of 3.3, which doesn't count, since the crystal absorbs at or near those wavelengths.", "Sunlight (AM1.5G) offers 31.9 mA/cm² above the band gap of 1.42 eV, of which a film 500 nm thick on a mirror, with no reflection at its front, absorbs 16.8. With only the radiative loss of a perfect absorber with that gap, a film's efficiency would be 17.2%. That is as uncertain as the absorption near the edge.", "The shift exceeds the gap that it corrects, so the strength of the absorption near the edge is uncertain. Where that absorption is strong, the index is uncertain too, even at long wavelengths. In a magnet one shift for all transitions is crude, and those within an ion's own shell, which colour many such crystals, are missing. If p, d or f levels of I form a band edge, spin–orbit coupling mixes them, which can brighten a weak or forbidden transition, though not one that parity forbids, and can shrink the spread between polarisations.", "The order of its spins splits polarisations that the given structure makes alike, so the spread of the onsets is unsure, and the birefringence may owe something to that order.", "A weaker band lies below the main absorption, and the onset at 1 per μm may be either's."]}, "run_times": {"this_property": ["HSE06 single point with band energies (18 atoms, 16 k-points, bands at 4 k-points, spin-polarised): 1.8 min on 32 vCPUs (Intel Xeon).", "r²SCAN+rVV10 single point with independent-particle optics (18 atoms, 64 k-points, 252 bands, k·p interpolation between the k-points, spin-polarised): 1.7 min on 16 vCPUs (AMD EPYC).", "r²SCAN+rVV10 single point with independent-particle optics (18 atoms, 64 k-points, 1 k-point for the optics, 35 empty bands, spin-polarised): 2.9 min on 16 vCPUs (Intel Xeon).", "Together these used 2.2 vCPU-hours."]}}